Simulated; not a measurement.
{"formula": "TlMgPO4·6H2O", "space_group": "Pmn2_1", "property": "one free layer's structure and bands, and the energy to peel it off the crystal", "method": {"name": "r²SCAN+rVV10, with HSE06 for the gap that is marked so", "program": "dft", "known_error": "In our tests its exfoliation energies lay within the wide scatter of measurements for three crystals and 35% under the one measurement for a fourth, the gaps of 11 monolayers were on average a fifth narrower than tunnelling spectra give on a substrate (which itself narrows them), and the ionisation energies of three dichalcogenides were within 0.15 eV of the usual values on a substrate, so that with the narrow gaps their affinities came out 0.4 to 0.6 eV too large, while wide-gap BN's ionisation energy was 1.5 eV too small. Those tests were all without HSE06."}, "notes": ["Energies are for each Å² that the layer has in the crystal.", "The layers touch through hydrogen atoms and may be held by hydrogen bonds, which hold none of the crystals in our tests.", "The layer's other figures leave out spin–orbit coupling.", "The shortest contact between the crystal's layers is H–O.", "The layer was relaxed with about 14 Å of vacuum between its images, keeping its symmetry, and wasn't tested for distortions or unstable vibrations.", "The space group and the ground state are the bulk crystal's, as are the sizes of the errors in the later notes, though their warnings about the method hold for the layer too.", "The remaining notes are on the crystal's structure and ground state.", "The gap in r²SCAN+rVV10 is typically 20 to 30% too narrow, by our tests.", "With spin–orbit coupling a gap in r²SCAN+rVV10 is usually too narrow, so it needn't be nearer the real one than the gap without."], "caution": "Some of these results are doubtful; see the notes after them.", "values": {"exfoliation_energy_meV_per_Å2": null, "exfoliation_energy_without_relaxing_the_layer_meV_per_Å2": 216.0, "layer_band_gap_eV": null, "layer_spacing_in_the_crystal_Å": 6.09, "shortest_contact_between_layers_Å": 1.59}, "structure": {"free_layer": {"layer_group_in_its_standard_setting": "pm2_1n", "cell": {"a": 6.721, "b": 9.572, "gamma": 90.0}, "columns": ["element", "x", "y", "height_Å"], "atoms": [["Tl", 0.5, 0.4752, -0.027], ["Tl", 0.0, 0.9752, 0.027], ["Mg", 0.0, 0.6895, -2.115], ["Mg", 0.5, 0.1895, 2.115], ["H", 0.1096, 0.8977, -3.658], ["H", 0.8904, 0.8977, -3.658], ["H", 0.1494, 0.4621, -3.218], ["H", 0.8506, 0.4621, -3.218], ["H", 0.3181, 0.5386, -2.441], ["H", 0.6819, 0.5386, -2.441], ["H", 0.3082, 0.8528, -1.736], ["H", 0.6918, 0.8528, -1.736], ["H", 0.5, 0.0994, -0.592], ["H", 0.0, 0.465, -0.322], ["H", 0.2016, 0.275, -0.168], ["H", 0.7984, 0.275, -0.168], ["H", 0.2984, 0.775, 0.168], ["H", 0.7016, 0.775, 0.168], ["H", 0.5, 0.965, 0.322], ["H", 0.0, 0.5994, 0.592], ["H", 0.1918, 0.3528, 1.736], ["H", 0.8082, 0.3528, 1.736], ["H", 0.1819, 0.0386, 2.441], ["H", 0.8181, 0.0386, 2.441], ["H", 0.3506, 0.9621, 3.218], ["H", 0.6494, 0.9621, 3.218], ["H", 0.3904, 0.3977, 3.658], ["H", 0.6096, 0.3977, 3.658], ["P", 0.0, 0.236, -2.061], ["P", 0.5, 0.736, 2.061], ["O", 0.0, 0.833, -3.732], ["O", 0.0, 0.3223, -3.314], ["O", 0.2044, 0.5562, -3.002], ["O", 0.7956, 0.5562, -3.002], ["O", 0.0, 0.0789, -2.236], ["O", 0.1884, 0.2823, -1.207], ["O", 0.8116, 0.2823, -1.207], ["O", 0.2235, 0.7963, -1.185], ["O", 0.7765, 0.7963, -1.185], ["O", 0.0, 0.5659, -0.316], ["O", 0.5, 0.0659, 0.316], ["O", 0.2765, 0.2963, 1.185], ["O", 0.7235, 0.2963, 1.185], ["O", 0.3116, 0.7823, 1.207], ["O", 0.6884, 0.7823, 1.207], ["O", 0.5, 0.5789, 2.236], ["O", 0.2956, 0.0562, 3.002], ["O", 0.7044, 0.0562, 3.002], ["O", 0.5, 0.8223, 3.314], ["O", 0.5, 0.333, 3.732]], "relaxed_in": "r²SCAN+rVV10"}, "bulk_crystal": {"cell": {"a": 6.764, "b": 6.088, "c": 11.146}, "sites": [["Tl", "2a", 0, 0.1332, 0.0083], ["Mg", "2a", 0, 0.1143, 0.3539], ["H", "2a", 0, 0.6634, 0.3849], ["H", "2a", 0, 0.7681, 0.5161], ["H", "4b", 0.1184, 0.4936, 0.2344], ["H", "4b", 0.1748, 0.6834, 0.9226], ["H", "4b", 0.1758, 0.8903, 0.706], ["H", "4b", 0.2052, 0.2906, 0.5444], ["H", "4b", 0.2474, 0.1379, 0.7208], ["P", "2a", 0, 0.5111, 0.7211], ["O", "2a", 0, 0.4304, 0.2755], ["O", "2a", 0, 0.5401, 0.8579], ["O", "2a", 0, 0.7398, 0.6596], ["O", "2a", 0, 0.8026, 0.4286], ["O", "4b", 0.1872, 0.3868, 0.6805], ["O", "4b", 0.2103, 0.0168, 0.2322], ["O", "4b", 0.2279, 0.2202, 0.4649]], "relaxed_in": "r²SCAN+rVV10", "starting_structure": "a calculated one from the Materials Project"}}, "ground_state": {"method": "r²SCAN+rVV10", "program": "dft", "energy_above_hull_meV_per_atom": 0, "magnetic_order": "none"}, "notes_on_the_results": {"notes": ["As the free layer relaxes it breaks or forms bonds (H–O goes from 1.63 to 1.04 Å), so it's no longer the crystal's layer. The state of the free layer is in doubt, since its cell was still changing at our limit on its steps. So the relaxed layer's figures are unreliable, and none is given as a value. Its structure is given as its runs left it.", "The layer changes its shape when it's freed, with atoms moving by up to 2.1 Å.", "The layer's gap comes out indirect, with its valence top at S and its conduction bottom at Γ, but by under 0.1 eV, too little for the method to settle.", "In HSE06, by the DFT code, at the same positions and without spin–orbit coupling, the layer's gap is 5.15 eV, direct or nearly so. The crystal's gap in HSE06 is 6.11 eV.", "In the DFT code's r²SCAN+rVV10, the layer's gap is 4.39 eV with spin–orbit coupling and 4.48 eV without."]}, "run_times": {"this_property": ["r²SCAN+rVV10 single point, 6 runs (50 atoms): from 17 s (6 k-points, cell with vacuum) to 26 s (12 k-points, cell with vacuum) on 16 vCPUs (AMD EPYC), summing to 2.0 min.", "r²SCAN+rVV10 relaxation in a fixed cell, 11 runs (50 atoms, 8 k-points, cell with vacuum): from 38 s (10 steps) to 2.2 min (28 steps) on 16 vCPUs (AMD EPYC), summing to 10 min.", "r²SCAN+rVV10 single point with band energies, 4 runs (50 atoms, cell with vacuum): from 43 s (8 k-points, bands at 26 k-points) to 66 s (12 k-points, bands at 40 k-points) on 16 vCPUs (AMD EPYC), summing to 3.9 min.", "HSE06 single point with band energies (50 atoms, 4 k-points, bands at 3 k-points, cell with vacuum): 80 s on 32 vCPUs (AMD EPYC).", "HSE06 single point with band energies (50 atoms, 18 k-points, bands at 5 k-points): 58 s on 16 vCPUs (AMD EPYC).", "r²SCAN+rVV10+SOC single point with band energies (50 atoms, 6 k-points, bands at 12 k-points, cell with vacuum): 57 s on 16 vCPUs (AMD EPYC).", "Together these used 5.5 vCPU-hours."]}}